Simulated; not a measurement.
{"material": "amorphous Ti₀.₆Sc₀.₄O₁.₈ on monolayer WS₂", "family": "amorphous insulators on monolayer channels", "design": {"channel": "WS2", "host": "Ti", "guest": "Sc", "share": 0.4, "nitrogen": 0}, "what": "one periodic stack of amorphous Ti₀.₆Sc₀.₄O₁.₈ and monolayer WS₂, with two interfaces", "formula": "Sc16Ti24W12H8O76S24", "method": "A stack is periodic, with one perfect trigonal prismatic sheet of 12 formula units between the two faces of a film of the insulator. The film was melted and quenched alone by the learned potential PET-MAD, with every mass set to 25 u, and four hydrogens on each face, which extra anions balance (two H₂O in an oxide). Restraints kept it within 21 Å, the anions apart, and each hydrogen on an anion near its face. That potential, with D3's dispersion, laid the sheet on the film and set the stack's height. Then r²SCAN+rVV10 relaxed its atoms for up to about eight steps at Γ, and r²SCAN at one other k-point lined up the sheet and the film's middle by the potentials at their atoms. The insulator's edges are medians over 6 cells of the glass alone, which PET-MAD quenched and r²SCAN relaxed. They are from PBE0 with 1/ε∞ of exact exchange, in one snapshot of PET-MAD's zero-point and 300 K vibrations. The sheet is cut from the 2H crystal, as r²SCAN+rVV10 relaxes that. Its edges are the free sheet's in HSE06, each moved as spin–orbit coupling moves r²SCAN's. The code is our DFT code, but for the crystal, the spin–orbit shifts and the glass's ε∞, which are VASP's.", "check_against_measurements": {"summary": "This method failed its check, against 20 barriers for holes by photoemission on MoS₂ and WS₂ of one or more layers. A change of insulator was 1.31 eV off (root mean square), where 0.5 was allowed and predicting no change gives 1.28. The values were 1.0 eV off, and the worst, one each of TiO₂ and ZnO, 2.5 eV. Three changes of channel on silica were 0.95 eV off, against 0.57. Six conduction edges by internal photoemission were from 0.4 eV too low to 1.4 eV too high. These figures are from before hydrogen was tethered to the anions in the melt. The channel's gap, which the barrier for electrons subtracts, is unchecked, as are the density, the permittivity and the bonds.", "properties": {}}, "caveats": ["The barriers rest on the dipoles of the film's faces, which the potential and the assumed amount of hydrogen set, and the standard errors leave that out. The potential feels no long-range field, and nothing keeps a film unpolarised. So a stack's barriers are for the film's middle, between faces whose own can differ by 2 eV. An insulator that is grown on a sheet may meet it quite differently, and its screening of the sheet's gap isn't included.", "A stack has a gap if r²SCAN gives it over 0.3 eV at its one k-point. The others are averaged in, and the mean is unsound if they are the majority.", "By our own rule, a cell is partly crystallised if its cations' strongest Bragg peak is over half a perfect crystal's. Glassy ones have 0.15 to 0.4 of it, and some lie between.", "The hybrid's gaps of these glasses can miss those of real films by about 2 eV either way. Silica's is 9.9 eV against a measured 8.9 (Afanas'ev and Stesmans, 2000).", "The quick quench leaves defects in some films, such as molecules of water, or silicon with under four anions."], "this_stack": {"electron_barrier_ev": 0.811, "hole_barrier_ev": 2.047, "r2scan_gap_at_one_k_point_ev": 2.006}, "mean_of_all_stacks": {"electron_barrier_ev": 0.622, "hole_barrier_ev": 2.236, "percent_with_a_gap": 100.0}, "partly_crystallised": false, "strongest_bragg_peak_of_the_cations": 0.268, "closest_pair_across_without_hydrogen": {"atoms": "S–Sc", "angstrom": 3.05}, "hydrogens_on_no_anion": 0, "oxygens_with_two_or_more_hydrogens": 1, "quench_ps": 13.8, "structure_from_learned_potential": {"lattice_angstrom": [[10.97, 0.0, 0.0], [-5.485, 9.5, 0.0], [0.0, 0.0, 24.202]], "sites_fractional": [["W", 0.1781, 0.6766, 0.0548], ["S", 0.8449, 0.344, 0.9902], ["S", 0.8448, 0.3449, 0.1188], ["W", 0.3448, 0.0106, 0.0545], ["S", 0.0123, 0.6777, 0.9904], ["S", 0.0126, 0.6778, 0.1196], ["W", 0.1785, 0.1765, 0.0549], ["S", 0.8451, 0.8438, 0.9908], ["S", 0.8457, 0.8445, 0.1197], ["W", 0.3451, 0.5102, 0.0552], ["S", 0.0115, 0.1767, 0.9905], ["S", 0.012, 0.1774, 0.1187], ["W", 0.5126, 0.8437, 0.0542], ["S", 0.1786, 0.5102, 0.9905], ["S", 0.1777, 0.5104, 0.1194], ["W", 0.5117, 0.3446, 0.0556], ["S", 0.1779, 0.0099, 0.9901], ["S", 0.1788, 0.0103, 0.1192], ["W", 0.6781, 0.6766, 0.0553], ["S", 0.3451, 0.3433, 0.9907], ["S", 0.3436, 0.343, 0.12], ["W", 0.8451, 0.0104, 0.0551], ["S", 0.5118, 0.6766, 0.9903], ["S", 0.5116, 0.6781, 0.1195], ["W", 0.6782, 0.1778, 0.0546], ["S", 0.345, 0.8437, 0.9901], ["S", 0.3468, 0.8437, 0.1178], ["W", 0.8449, 0.5112, 0.0549], ["S", 0.5113, 0.1787, 0.9908], ["S", 0.5112, 0.1763, 0.1195], ["W", 0.012, 0.8437, 0.0551], ["S", 0.6779, 0.5104, 0.9907], ["S", 0.6792, 0.5111, 0.1201], ["W", 0.0116, 0.344, 0.0548], ["S", 0.6792, 0.0113, 0.9904], ["S", 0.6782, 0.0112, 0.1191], ["O", 0.2507, 0.1557, 0.7362], ["Ti", 0.5578, 0.9431, 0.7616], ["Sc", 0.8574, 0.9983, 0.7802], ["O", 0.3226, 0.9194, 0.3834], ["O", 0.277, 0.4507, 0.7465], ["O", 0.7785, 0.7999, 0.7174], ["O", 0.4679, 0.3388, 0.8175], ["O", 0.1202, 0.8579, 0.7498], ["O", 0.0294, 0.4218, 0.561], ["O", 0.5699, 0.5761, 0.7519], ["Ti", 0.808, 0.9303, 0.6628], ["O", 0.146, 0.8781, 0.4654], ["Ti", 0.9486, 0.3761, 0.2755], ["O", 0.8116, 0.0143, 0.4039], ["O", 0.8919, 0.5075, 0.2726], ["Ti", 0.4214, 0.5924, 0.7179], ["Ti", 0.7177, 0.9089, 0.4679], ["O", 0.6089, 0.8083, 0.3384], ["O", 0.5908, 0.1408, 0.6517], ["Ti", 0.6415, 0.4408, 0.7759], ["Sc", 0.831, 0.2701, 0.535], ["Ti", 0.4942, 0.7166, 0.5855], ["O", 0.445, 0.5016, 0.4246], ["O", 0.8584, 0.1284, 0.6139], ["Ti", 0.2302, 0.8666, 0.2999], ["O", 0.8678, 0.7011, 0.5136], ["O", 0.1617, 0.5949, 0.651], ["Ti", 0.0703, 0.0204, 0.3209], ["O", 0.9137, 0.9142, 0.6028], ["Ti", 0.2715, 0.6152, 0.3201], ["Sc", 0.4139, 0.1499, 0.7004], ["Sc", 0.1233, 0.2502, 0.725], ["O", 0.1198, 0.1291, 0.2402], ["O", 0.318, 0.97, 0.6563], ["O", 0.6328, 0.8469, 0.6287], ["O", 0.2565, 0.8897, 0.2263], ["Ti", 0.9697, 0.0702, 0.5567], ["Ti", 0.0445, 0.4097, 0.6393], ["O", 0.3273, 0.5589, 0.5459], ["Ti", 0.6601, 0.5811, 0.5226], ["O", 0.9942, 0.9259, 0.385], ["O", 0.7482, 0.7614, 0.4322], ["Ti", 0.2011, 0.0603, 0.4948], ["Sc", 0.501, 0.8923, 0.3692], ["O", 0.7202, 0.556, 0.5926], ["Sc", 0.6416, 0.3571, 0.6239], ["O", 0.9408, 0.883, 0.8051], ["Sc", 0.1593, 0.7788, 0.6737], ["Sc", 0.1888, 0.6429, 0.5605], ["O", 0.4572, 0.3192, 0.3568], ["O", 0.9476, 0.7027, 0.676], ["O", 0.2688, 0.0549, 0.3163], ["O", 0.1572, 0.3298, 0.6428], ["O", 0.4786, 0.0581, 0.767], ["O", 0.9741, 0.6745, 0.4088], ["Sc", 0.4432, 0.0179, 0.592], ["Sc", 0.9769, 0.2194, 0.4024], ["O", 0.124, 0.1969, 0.3529], ["O", 0.4392, 0.5707, 0.6417], ["Ti", 0.7808, 0.1895, 0.6673], ["Sc", 0.6247, 0.5174, 0.3897], ["O", 0.8214, 0.5886, 0.7812], ["Ti", 0.3052, 0.3561, 0.3781], ["O", 0.6753, 0.3226, 0.8273], ["Ti", 0.7324, 0.2733, 0.3903], ["O", 0.9882, 0.9761, 0.4953], ["O", 0.1274, 0.6694, 0.3401], ["Sc", 0.5064, 0.2717, 0.4958], ["Ti", 0.1405, 0.0285, 0.7928], ["Ti", 0.9193, 0.6325, 0.3278], ["O", 0.0407, 0.8166, 0.2966], ["O", 0.7179, 0.0233, 0.715], ["O", 0.4382, 0.7641, 0.7369], ["O", 0.5156, 0.0325, 0.8884], ["O", 0.1788, 0.6457, 0.4776], ["O", 0.3271, 0.6847, 0.3944], ["O", 0.9503, 0.3035, 0.7063], ["O", 0.3334, 0.4834, 0.3263], ["O", 0.5704, 0.1143, 0.3416], ["Ti", 0.7829, 0.8531, 0.3528], ["Ti", 0.9456, 0.8029, 0.45], ["O", 0.0536, 0.1489, 0.8005], ["O", 0.4275, 0.2749, 0.6339], ["O", 0.4009, 0.8176, 0.5761], ["O", 0.5577, 0.8924, 0.4516], ["O", 0.1126, 0.7643, 0.5886], ["O", 0.8878, 0.2809, 0.3431], ["Sc", 0.3126, 0.5559, 0.4617], ["O", 0.5605, 0.1973, 0.4312], ["O", 0.964, 0.0541, 0.7029], ["O", 0.3709, 0.7937, 0.2947], ["O", 0.7711, 0.669, 0.3348], ["O", 0.848, 0.2875, 0.4492], ["Ti", 0.9215, 0.7555, 0.7474], ["O", 0.1703, 0.3719, 0.4297], ["O", 0.9, 0.2341, 0.2251], ["O", 0.6657, 0.9465, 0.8162], ["Ti", 0.4245, 0.1344, 0.3708], ["O", 0.4832, 0.4222, 0.5385], ["O", 0.256, 0.0555, 0.8464], ["O", 0.3488, 0.0804, 0.535], ["O", 0.3065, 0.1769, 0.4411], ["Sc", 0.9202, 0.7285, 0.5953], ["O", 0.8265, 0.0778, 0.5136], ["O", 0.6636, 0.4716, 0.4656], ["O", 0.6188, 0.354, 0.7127], ["O", 0.835, 0.3584, 0.6278], ["O", 0.132, 0.4825, 0.2718], ["O", 0.7596, 0.4371, 0.3677], ["O", 0.893, 0.9651, 0.296], ["O", 0.6199, 0.734, 0.5272], ["O", 0.6346, 0.2435, 0.549], ["Sc", 0.4663, 0.1408, 0.8414], ["Sc", 0.3298, 0.3692, 0.5966], ["Ti", 0.1768, 0.7455, 0.4187], ["O", 0.1606, 0.1819, 0.5499], ["H", 0.0502, 0.1566, 0.2317], ["H", 0.3319, 0.8788, 0.2112], ["H", 0.211, 0.2115, 0.2349], ["H", 0.8106, 0.1482, 0.2232], ["H", 0.6556, 0.6657, 0.7383], ["H", 0.3862, 0.346, 0.8085], ["H", 0.5785, 0.997, 0.8809], ["H", 0.7679, 0.3348, 0.8304]]}, "structure_after_r2scan": {"lattice_angstrom": [[10.97, 0.0, 0.0], [-5.485, 9.5, 0.0], [0.0, 0.0, 24.202]], "sites_fractional": [["W", 0.1615, 0.6672, 0.0345], ["S", 0.8297, 0.3347, 0.9689], ["S", 0.828, 0.3344, 0.0987], ["W", 0.3275, 0.0001, 0.0338], ["S", 0.9957, 0.6681, 0.9693], ["S", 0.9946, 0.6666, 0.0993], ["W", 0.1621, 0.1672, 0.0342], ["S", 0.8294, 0.8348, 0.9695], ["S", 0.8283, 0.8335, 0.0995], ["W", 0.3285, 0.501, 0.034], ["S", 0.9954, 0.1672, 0.9695], ["S", 0.9962, 0.1679, 0.0994], ["W", 0.4949, 0.834, 0.0341], ["S", 0.1615, 0.5008, 0.9694], ["S", 0.162, 0.5005, 0.0992], ["W", 0.4953, 0.3349, 0.0333], ["S", 0.1599, 0.9996, 0.9696], ["S", 0.1623, 0.0008, 0.0994], ["W", 0.662, 0.6679, 0.034], ["S", 0.3276, 0.3341, 0.9689], ["S", 0.3294, 0.3345, 0.0987], ["W", 0.8298, 0.0009, 0.0348], ["S", 0.4952, 0.6677, 0.9691], ["S", 0.4952, 0.6676, 0.0989], ["W", 0.6624, 0.1681, 0.0336], ["S", 0.3273, 0.8329, 0.9693], ["S", 0.3287, 0.8344, 0.0989], ["W", 0.8285, 0.501, 0.0338], ["S", 0.4943, 0.167, 0.9686], ["S", 0.4951, 0.168, 0.0981], ["W", 0.9951, 0.8339, 0.0347], ["S", 0.6625, 0.5021, 0.9687], ["S", 0.6616, 0.5006, 0.0985], ["W", 0.9953, 0.334, 0.0344], ["S", 0.6641, 0.0006, 0.9704], ["S", 0.6619, 0.0017, 0.099], ["O", 0.258, 0.1619, 0.7408], ["Ti", 0.5604, 0.9436, 0.7835], ["Sc", 0.8689, 0.0011, 0.7885], ["O", 0.326, 0.9249, 0.3909], ["O", 0.2879, 0.4583, 0.7539], ["O", 0.7887, 0.8053, 0.7269], ["O", 0.4776, 0.3386, 0.8212], ["O", 0.1318, 0.8648, 0.754], ["O", 0.0333, 0.4239, 0.5675], ["O", 0.5806, 0.5766, 0.7581], ["Ti", 0.8116, 0.9349, 0.6723], ["O", 0.1491, 0.8828, 0.4724], ["Ti", 0.9493, 0.3805, 0.2797], ["O", 0.817, 0.0213, 0.411], ["O", 0.8953, 0.5135, 0.2797], ["Ti", 0.4333, 0.601, 0.7271], ["Ti", 0.7229, 0.916, 0.4751], ["O", 0.6123, 0.8119, 0.3459], ["O", 0.5959, 0.1447, 0.6562], ["Ti", 0.6557, 0.4456, 0.782], ["Sc", 0.8347, 0.275, 0.5425], ["Ti", 0.498, 0.7207, 0.594], ["O", 0.4485, 0.5053, 0.4301], ["O", 0.8578, 0.1247, 0.6241], ["Ti", 0.2319, 0.8685, 0.3027], ["O", 0.8709, 0.7058, 0.5197], ["O", 0.1636, 0.5976, 0.6579], ["Ti", 0.0735, 0.0227, 0.3266], ["O", 0.9148, 0.9167, 0.6106], ["Ti", 0.274, 0.6193, 0.3259], ["Sc", 0.4219, 0.1541, 0.7055], ["Sc", 0.1316, 0.2563, 0.7326], ["O", 0.1232, 0.1162, 0.2428], ["O", 0.3216, 0.977, 0.66], ["O", 0.6339, 0.8468, 0.6396], ["O", 0.2495, 0.8799, 0.2283], ["Ti", 0.9721, 0.0728, 0.5652], ["Ti", 0.0452, 0.4113, 0.6473], ["O", 0.3325, 0.563, 0.5527], ["Ti", 0.6628, 0.5854, 0.5291], ["O", 1.0, 0.9314, 0.3915], ["O", 0.7542, 0.7712, 0.4392], ["Ti", 0.2041, 0.0646, 0.5024], ["Sc", 0.5027, 0.8943, 0.3758], ["O", 0.7249, 0.5583, 0.5982], ["Sc", 0.651, 0.3615, 0.6306], ["O", 0.9574, 0.8882, 0.8121], ["Sc", 0.1657, 0.7849, 0.6786], ["Sc", 0.1914, 0.6431, 0.5675], ["O", 0.4569, 0.32, 0.3625], ["O", 0.9537, 0.7087, 0.6821], ["O", 0.2743, 0.0551, 0.3202], ["O", 0.16, 0.3325, 0.65], ["O", 0.4915, 0.0738, 0.7683], ["O", 0.9786, 0.6791, 0.4158], ["Sc", 0.4494, 0.0221, 0.5975], ["Sc", 0.9812, 0.2256, 0.4068], ["O", 0.1286, 0.201, 0.3576], ["O", 0.4397, 0.5747, 0.6501], ["Ti", 0.7806, 0.1862, 0.6775], ["Sc", 0.6257, 0.5177, 0.3948], ["O", 0.8347, 0.5919, 0.7882], ["Ti", 0.3079, 0.3609, 0.3831], ["O", 0.6846, 0.323, 0.8349], ["Ti", 0.7355, 0.2758, 0.3963], ["O", 0.9907, 0.9806, 0.5028], ["O", 0.1305, 0.6734, 0.3463], ["Sc", 0.5083, 0.277, 0.5024], ["Ti", 0.1524, 0.0349, 0.798], ["Ti", 0.9239, 0.6368, 0.3354], ["O", 0.0428, 0.8201, 0.3033], ["O", 0.7213, 0.0312, 0.7278], ["O", 0.4505, 0.77, 0.7519], ["O", 0.5038, 0.9815, 0.8615], ["O", 0.1862, 0.6526, 0.4842], ["O", 0.3299, 0.6888, 0.4002], ["O", 0.9552, 0.3089, 0.7139], ["O", 0.3386, 0.4903, 0.3321], ["O", 0.574, 0.1157, 0.3487], ["Ti", 0.7867, 0.8582, 0.36], ["Ti", 0.9496, 0.8089, 0.4571], ["O", 0.0682, 0.1554, 0.8076], ["O", 0.438, 0.285, 0.64], ["O", 0.4034, 0.8195, 0.5841], ["O", 0.5612, 0.8963, 0.458], ["O", 0.1156, 0.7664, 0.5939], ["O", 0.8895, 0.2842, 0.3473], ["Sc", 0.3183, 0.561, 0.468], ["O", 0.5633, 0.2039, 0.4368], ["O", 0.9704, 0.06, 0.7103], ["O", 0.3738, 0.7994, 0.3009], ["O", 0.7758, 0.6748, 0.3432], ["O", 0.8508, 0.2886, 0.4547], ["Ti", 0.9331, 0.7606, 0.7544], ["O", 0.1741, 0.3785, 0.4342], ["O", 0.9015, 0.2534, 0.2231], ["O", 0.6875, 0.9327, 0.8263], ["Ti", 0.4275, 0.1356, 0.377], ["O", 0.4851, 0.4282, 0.5441], ["O", 0.2709, 0.062, 0.8511], ["O", 0.3537, 0.0865, 0.5415], ["O", 0.3081, 0.1808, 0.4483], ["Sc", 0.9237, 0.7324, 0.6017], ["O", 0.8281, 0.0812, 0.5223], ["O", 0.6655, 0.477, 0.4714], ["O", 0.634, 0.3601, 0.7186], ["O", 0.8397, 0.3575, 0.6337], ["O", 0.1331, 0.4856, 0.2786], ["O", 0.7625, 0.4405, 0.3741], ["O", 0.8966, 0.9692, 0.3027], ["O", 0.6249, 0.7395, 0.5355], ["O", 0.639, 0.2496, 0.5542], ["Sc", 0.476, 0.146, 0.843], ["Sc", 0.3344, 0.3744, 0.6044], ["Ti", 0.1806, 0.7506, 0.4252], ["O", 0.1641, 0.1839, 0.558], ["H", 0.0601, 0.148, 0.23], ["H", 0.3182, 0.8634, 0.2101], ["H", 0.2175, 0.1856, 0.232], ["H", 0.8119, 0.1701, 0.2167], ["H", 0.6657, 0.6689, 0.7461], ["H", 0.3969, 0.347, 0.8113], ["H", 0.5634, 0.9668, 0.887], ["H", 0.7771, 0.334, 0.8376]]}, "definitions": "The barrier for holes is the channel's valence edge less the insulator's, and that for electrons is the insulator's conduction edge less the channel's. By our own rule, the glass's valence edge passes over one filled level for every 20 anions, which in oxides usually puts it 0.2 to 0.7 eV under the highest, and with nitrogen can put it further. Its conduction edge passes over up to as many empty levels that are spread over fewer than ten atoms.", "run_times": ["r²SCAN and HSE06 on the channel in our DFT code, 2 runs (3 to 12 atoms): 22 to 28 s each on 16 vCPUs (AMD EPYC, Intel Xeon).", "melt, quench and vibrations of the glass with PET-MAD, 6 runs (112 atoms): 1,436 to 2,249 s each on 4 vCPUs (AMD EPYC, Intel Xeon).", "r²SCAN relaxation of the glass in our DFT code, 6 runs (112 atoms): 162 to 376 s each on 16 vCPUs (AMD EPYC, Intel Xeon).", "levels of the glass in our DFT code, once with HSE06 and twice with dielectric-dependent PBE0, 6 runs (112 atoms): 349 to 673 s each on 16 vCPUs (AMD EPYC, Intel Xeon).", "melt and quench of the film with PET-MAD, 16 runs (124 atoms): 1,989 to 2,573 s each on 4 vCPUs (AMD EPYC).", "relaxation of the sheet on the film with PET-MAD and D3, 16 runs (160 atoms): 402 to 742 s each on 4 vCPUs (AMD EPYC).", "r²SCAN+rVV10 relaxation of the stack in our DFT code, 16 runs (160 atoms): 51 to 169 s each on 16 vCPUs (AMD EPYC, Intel Xeon)."]}